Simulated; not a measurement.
{"fragment": "SiHI2", "formula": "SiHI2", "covered_by": "PF3*, 5 in the cell, or 4.0 a nm²", "face": "tetragonal MoSi₂(112)", "about": "Part of a network of reactions for the thermal atomic layer deposition of MoSi2 on itself. The slab was cut from the crystal at rev-vdW-DF2's lattice (a = 3.215, c = 7.867 Å), and is 8.3 Å thick, with its lowest 57% of atoms held and Si outermost. In rev-vdW-DF2 it had the lowest surface energy of 19 endings of 9 low-index faces that aren't polar, each in its smallest cell, at chemical potentials midway between those of the film's equilibria with its two neighbouring solids. In rev-vdW-DF2's tests of this slab with Cl, CO and an adatom, a finer k-mesh than the energies' moved an energy of adsorption by up to 0.02 eV (1.8%), a wider cell (where the site was the same) by 0.03 eV (2.3%), and more held layers by 0.09 eV (7.4%), where the percentages are of those energies' mean size. Its outer atoms shift off their symmetric places, in patterns that lie within 0.02 eV a cell of one another. The film is taken to be this form of the crystal, though it may grow in another, or be amorphous.", "method": "Plane-wave PAW DFT in our DFT code. rev-vdW-DF2 made the structures and vibrations, from starts that learned potentials proposed, and r²SCAN+rVV10, optB88-vdW and RPBE are single points on those structures. optB88-vdW is close kin to rev-vdW-DF2, so their agreement shows little. RPBE has no dispersion, so it binds large fragments too weakly, to the slab and to each other. A star marks what is adsorbed. Energies are electronic, with no zero-point energy unless they say so. PET-MAD ran with D3 dispersion. The slab is Mo24Si60, with its lowest 48 atoms held, in a cell of 1.24 nm² by 25 Å, with a dipole correction. Its k-mesh is 2×2 shifted for structures and 3×3 for energies, which are extrapolated from a Gaussian smearing of 0.2 eV. Each energy had a search for lower electronic states. rev-vdW-DF2's also tested for a magnet, and the other methods have spin only where it found one. In a bond or a structure the slab's atoms are marked (s) and the layer's (l), and z is from the slab's highest atom under the layer alone. Atoms count as bonded within 1.22 times the sum of their covalent radii plus 0.1 Å, and hollows of different stacking aren't told apart. Wavenumbers are with the slab held still, so by the reduced mass the stretch of a bond to one of its atoms is too low, by up to about half where that atom is much the lighter. The layer is held still too, so the stretch of a heavy atom's bond to one of its light atoms can be several times too low. The layer's copies are spectators, and whatever the equation names is added to them. Every structure has that same count, which stay whole on the slab but are arranged anew, and its energy is taken against the layer alone, as its own search arranged it, which needn't be the lowest way. What is added can squeeze the spectators into the rest of a small cell, which can cost more than on a wide face at this coverage. Only a metal atom that is added, bare or in a complex, may bond to spectators, and not if one of its ligands is their like. Any other bond to one counts as another species, and so as another step. Whether such a layer would form, or last at a process's temperature, isn't tested here.", "the_layer_alone_in_rev-vdW-DF2": {"copies_by_their_bonds": {"P to 1 Si": 3, "P to 1 Mo and 1 Si": 2}}, "known_errors": ["Against 9 binding energies of H, O and small molecules on Ru, Rh and Ir, derived from measurements, the mean absolute error was 0.33 eV (29% of the mean size) in rev-vdW-DF2, 0.49 (43%) in r²SCAN+rVV10, 0.33 (29%) in optB88-vdW and 0.29 (25%) in RPBE. In rev-vdW-DF2, all of them were too strong. RPBE's error is mostly that of NH₃ and two alkanes, which it binds too weakly or not at all. In rev-vdW-DF2, 7 differences between them of over 0.2 eV (0.61 on average) were 25% off, and 100% had the right sign. So rev-vdW-DF2 missed our pass mark (0.2 eV and 25%, with differences under 50% off and 85% right in sign). Trends between faces are barely tested. No measured case had a halogen, a precursor or a large ligand, or was on Mo or a compound.", "That check is of clean faces. Among spectators only two values were checked, water's binding among O on Ru and CO's barrier to burning among O on Rh (with 0.44 of a layer, against the measured 0.5), and the mean absolute error was 0.18 eV (20% of the mean size) in rev-vdW-DF2, 0.33 (37%) in r²SCAN+rVV10, 0.18 (21%) in optB88-vdW and 0.27 (30%) in RPBE. These are too few for a pass.", "A lower arrangement may exist. A fragment that is no step's reactant has seldom had such a start.", "Of 161 random states and tops on covered faces, a search twice as long from another seed found one lower by over 0.1 eV for 29 (18%), by 1.12 eV at most, and only a higher one for 25. It found one for 1 of the 2 that had none.", "In 14 random cases with no spin in the narrower cells, VASP's r²SCAN+rVV10 gave the saddles' heights over their two ends within 0.008 eV of this program's on average (1.0% of their mean size), and 0.04 eV at worst."], "search": "The learned potential PET-MAD relaxed 68 starts, and then 32 changes to the lowest. Some were set aside, as a spectator rose out of contact with the slab (17 starts); a spectator broke up (13 starts); two spectators came within bonding distance (4 starts); it broke up (1 start). Another learned potential relaxed the lowest again. DFT relaxed 6 of the proposed structures.", "reaction": "2 HI(g) + SiH4(g) → SiHI2* + 2.5 H2(g)", "its_energy_eV": {"covered": {"rev-vdW-DF2": -2.35, "r²SCAN+rVV10": -2.52, "optB88-vdW": -2.58, "RPBE": -0.71, "range": "1.87 eV, 92% of their mean size (0.23 eV without RPBE)", "signs": "agree"}, "clean": {"rev-vdW-DF2": -2.67, "r²SCAN+rVV10": -2.79, "optB88-vdW": -2.77, "RPBE": -1.76}}, "rise_from_the_clean_face_eV": {"rev-vdW-DF2": 0.32, "r²SCAN+rVV10": 0.28, "optB88-vdW": 0.19, "RPBE": 1.05, "range": "0.86 eV, 187% of their mean size (0.13 eV without RPBE)", "signs": "agree"}, "in_rev-vdW-DF2": {"bonded": "Si to 1 Si", "bonded_on_the_clean_face": "Si to 1 Si", "bonds_to_the_slab_Å": {"Si2–Si(s)": [2.37]}, "own_bonds_Å": {"I1–Si2": 2.53, "Si2–H3": 1.5, "Si2–I4": 2.49}, "bader_charge_e": -0.18, "bader_charges_e": {"I1": -0.44, "Si2": 1.29, "H3": -0.61, "I4": -0.43}, "work_function_eV": {"the_layer_alone": 4.23, "with_it": 4.62}, "wavenumbers_cm-1": "36 42 52 58 61 94 225 312 360 663 676 2139", "to_the_nearest_spectators_Å": ["I4–F(l) 3.32", "I4–F(l) 3.42", "I1–P(l) 3.45"], "structure_Å": "I1 0.00 0.00 2.60; Si2 -2.47 0.42 2.21; H3 -2.55 1.90 2.44; I4 -3.54 -0.59 4.22; Si(s) -2.79 -0.01 -0.09; F(l) -5.41 1.71 2.73; F(l) -4.13 -3.38 2.32; P(l) 0.40 3.42 2.48"}, "doubts": ["Some of these results are doubtful; see the notes after them."], "notes_on_the_results": {"doubts": ["In rev-vdW-DF2 4 of 6 starts of SiHI2* didn't stay as they were. The lowest of those became SiHI* + I*, 0.25 eV below the given state, which may be short-lived.", "In rev-vdW-DF2 1 of 5 starts of SiHI2* on the clean face didn't stay as they were. The lowest of those became SiHI* + I*, 0.23 eV below the given state, which may be short-lived."]}, "run_times": ["a search for a fragment's layers with the learned potential PET-MAD (112 atoms): 2,084 s on 16 vCPUs (AMD EPYC).", "anneals by molecular dynamics, and relaxations with a learned potential, and not DFT (104 atoms): 115 s on one shared H100.", "relaxations with a learned potential, and not DFT, 2 runs (104 to 108 atoms): 1 to 2 s each on one shared H100.", "rev-vdW-DF2 relaxation of a slab in our DFT code, 11 runs (104 to 108 atoms): 132 to 813 s each on 16 vCPUs (AMD EPYC, Intel Xeon).", "rev-vdW-DF2 single point on a slab in our DFT code, with a search for lower electronic states, 5 runs (104 to 108 atoms): 20 to 245 s each on 16 vCPUs (AMD EPYC).", "a search for a fragment's poses with the learned potential PET-MAD (88 atoms): 358 s on 16 vCPUs (AMD EPYC).", "a search for a fragment's poses among spectators with the learned potential PET-MAD (108 atoms): 586 s on 16 vCPUs (AMD EPYC).", "r²SCAN+rVV10 single point on a slab in our DFT code, with a search for lower electronic states, 3 runs (104 to 108 atoms): 121 to 482 s each on 16 vCPUs (AMD EPYC, Intel Xeon).", "optB88-vdW single point on a slab in our DFT code, with a search for lower electronic states, 3 runs (104 to 108 atoms): 38 to 57 s each on 16 vCPUs (AMD EPYC).", "RPBE single point on a slab in our DFT code, with a search for lower electronic states, 3 runs (104 to 108 atoms): 41 to 106 s each on 16 vCPUs (AMD EPYC, Intel Xeon).", "rev-vdW-DF2 force constants of an adsorbate by finite differences in our DFT code (108 atoms): 394 s on 16 vCPUs (Intel Xeon)."]}